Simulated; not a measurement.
{"formula": "Cs2KSmCl6", "space_group": "Fm-3m", "property": "band gap under pressure", "method": {"name": "r²SCAN+rVV10, from cells of slightly less and more volume with the shape and atoms relaxed, at 0 K", "program": "our DFT code", "known_error": "In our tests of r²SCAN on nine mostly stiff crystals without moments, the gap's dE/d ln V was on average 1.0 eV from the measured one and its dE/dP 7 meV per GPa, though a soft crystal's error per GPa can be many times that; none of those tests used our PAW files with 4f in the core."}, "notes": ["With 4f held in the core, the band edges are those of the other electrons, and the real crystal may have a 4f level between them.", "The remaining notes are on the crystal's structure and ground state.", "A real form can lie above another if it is made at high pressure or temperature. DFT can also misrank two forms, as r²SCAN puts rutile above anatase, and hcp Co above bcc.", "Sm is calculated as trivalent, with its 4f electrons held in the core, so their moment and levels are left out. Its PAW file is pslibrary's, regenerated with an added f projector that was set by agreement with VASP.", "Sm's empty 4f level may really lie below the conduction band, and narrow the gap.", "The gap in r²SCAN+rVV10 is usually too narrow, unless a real 4f level lies inside it."], "caution": "Some of these results are doubtful; see the notes after them.", "structure": {"cell": {"a": 11.189}, "sites": [["Cs", "8c", 0.25, 0.25, 0.25], ["K", "4a", 0, 0, 0], ["Sm", "4b", 0.5, 0.5, 0.5], ["Cl", "24e", 0.2613, 0, 0]], "relaxed_in": "r²SCAN+rVV10", "starting_structure": "a calculated one from the Materials Project"}, "values": {"gap_slope_with_pressure_meV_per_GPa": 4.2, "gap_slope_with_log_volume_eV": -0.09, "least_direct_gap_slope_with_log_volume_eV": -0.09, "hydrostatic_bulk_modulus_GPa": 20.5}, "ground_state": {"method": "r²SCAN+rVV10", "program": "our DFT code", "energy_above_hull_meV_per_atom": 24, "band_gap_eV": 5.67, "magnetic_order_without_4f_moments": "none"}, "notes_on_the_results": {"notes": ["With 2% less and more volume (steps of 0.02 in ln V), and the shape and atoms relaxed, the pressure changes by +0.43 and −0.39 GPa, which is a bulk modulus of 20.5 GPa.", "The r²SCAN+rVV10 gap changes by +1 meV when squeezed and by −2 meV when stretched, so dE/d ln V is −0.09 eV and dE/dP is 4.2 meV per GPa.", "The gap stays direct, so the least direct gap has nearly the same slope.", "A slope of under 1 eV in the volume is within the method's error, so even its sign is unsure.", "The remaining notes are on the crystal's structure and ground state.", "Another structure of this formula, one from Alexandria in space group P2_1/c, lies 15 meV per atom below the crystal."]}, "run_times": {"this_property": ["Our DFT code, r²SCAN+rVV10 relaxation in a fixed cell, 3 runs (10 atoms, 5×5×5 k-mesh): from 9 s (1 step) to 10 s (3 steps) on 16 vCPUs (AMD EPYC), summing to 28 s.", "Our DFT code, r²SCAN+rVV10 single point with band energies, 3 runs (10 atoms, 3×3×3 k-mesh, bands at 8 k-points): 11 to 15 s each on 4 vCPUs (AMD EPYC), summing to 41 s.", "Together these used 10 vCPU-minutes."]}}